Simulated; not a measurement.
{"formula": "CaMgZn", "space_group": "Pbcm", "property": "plasma frequency and Fermi velocity", "method": {"name": "r²SCAN", "program": "The DFT code and BoltzTraP2 26.3.1", "known_error": "In our tests on 28 metals, its plasma frequencies missed the measured ones by 13% in the median and were mostly too high, most of all in the magnets Fe and FeSn, at 1.7 and 2.6 times the measured."}, "notes": ["BoltzTraP2 interpolated the bands from 2120 irreducible k-points. The sums over the Fermi surface are at 300 K, without spin–orbit coupling. The plasma frequency is Drude's, unscreened. All electrons are taken to have one mean free path λ, which isn't calculated. Correlations that make electrons heavier are left out."], "structure": {"cell": {"a": 5.947, "b": 8.35, "c": 5.941}, "sites": [["Ca", "4d", 0.148, 0.1006, 0.25], ["Mg", "4c", 0.6319, 0.25, 0], ["Zn", "4d", 0.346, 0.4589, 0.25]], "relaxed_in": "r²SCAN", "starting_structure": "a calculated one from the Alexandria database"}, "values": {"plasma_frequency_eV": 3.68, "rms_fermi_velocity_1e5_m_per_s": 5.21, "resistivity_times_mean_free_path_1e-16_ohm_m2": 20.3, "lowest_plasma_frequency_eV": 3.36, "highest_plasma_frequency_eV": 4.19, "resistivity_times_mean_free_path_along_best_axis_1e-16_ohm_m2": 16.7, "resistivity_times_mean_free_path_along_worst_axis_1e-16_ohm_m2": 22.8}, "ground_state": {"method": "r²SCAN", "program": "dft", "energy_above_hull_meV_per_atom": 25, "magnetic_order": "none"}, "notes_on_the_results": {"notes": ["The plasma frequency is 4.19 eV along b, 3.43 along c and 3.36 along a, with a root mean square of 3.68. On their own k-mesh, these sums have 0.47 states per eV and atom at the Fermi level.", "The resistivity times λ is 16.7 × 10⁻¹⁶ Ω m² along b, 22.8 along c and 22.8 along a, with a harmonic mean of 20.3.", "The remaining notes are on the crystal's structure and ground state.", "Another structure of this formula, one from Alexandria in space group Pnma, lies 8 meV per atom below the crystal."]}, "run_times": {"this_property": ["r²SCAN single point with band energies, 9 runs (12 atoms, 150 k-points): from 8 s (bands at 320 k-points) to 51 s (bands at 816 k-points) on 16 vCPUs, summing to 3.5 min.", "BoltzTraP2, band interpolation and Boltzmann transport, 5 runs (12 atoms): from 3 s (7 bands, 60 irreducible k-points) to 40 s (8 bands, 2,120 irreducible k-points) on 4 vCPUs (AMD EPYC), summing to 65 s.", "Together these used 60 vCPU-minutes."]}}